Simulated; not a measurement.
{"formula": "ZnGa2O4", "space_group": "Fd-3m", "property": "phonon spectrum", "method": {"name": "harmonic phonons by finite displacements in r²SCAN", "program": "The DFT code for the forces and phonopy 4.13 for the interpolation, with our own scripts for the force constants and sums", "known_error": "In our tests of r²SCAN on insulators without moments, the highest optical frequency at Γ, without any longitudinal shift, was typically 1.3% from the measured one (91 crystals) and the entropy at 298 K 1.2% (62), with nine in ten within about 6 and 4%, but one soft polar mode was 30% too low."}, "notes": ["The force constants are from frozen waves at 3 distinct wavevectors, on a superlattice that is at least 11 Å across.", "The LO–TO splitting is from Born charges and ε∞ found by perturbation theory with r²SCAN.", "The sums over the modes are given whether or not the crystal survives to each temperature, and leave out anharmonicity and thermal expansion.", "An instability between the calculated wavevectors could be missed, as could a weak one to a uniform strain.", "The Debye temperature is that of a Debye spectrum with the same mean frequency, and can lie far from the usual one, which rests on the sound waves.", "The dispersion's lines are in the reciprocal axes of the conventional cell, and run from Γ up to the wave that doubles the primitive cell. A point with * is interpolated, which is least sure for the lowest branches, and can make a real mode imaginary. At ζ = 0 the longitudinal modes have their shift for that direction.", "The remaining notes are on the crystal's structure and ground state.", "The gap in r²SCAN is typically 20 to 30% too narrow, by our tests."], "caution": "The crystal's structure or ground state is in some doubt; see the notes after the results.", "structure": {"origin_choice": 2, "cell": {"a": 8.328}, "sites": [["Zn", "8a", 0.125, 0.125, 0.125], ["Ga", "16d", 0.5, 0.5, 0.5], ["O", "32e", 0.2616, 0.2616, 0.2616]], "relaxed_in": "r²SCAN", "starting_structure": "a calculated one from the Materials Project"}, "values": {"has_imaginary_modes": false, "highest_frequency_cm-1": 709, "optical_frequencies_at_gamma_cm-1": [133, 133, 133, 174, 174, 174, 183, 183, 183, 218, 218, 329, 329, 329, 330, 330, 330, 366, 366, 394, 394, 394, 404, 420, 420, 420, 463, 463, 463, 551, 551, 558, 558, 558, 605, 605, 605, 695, 709], "frequencies_at_zone_boundary_cm-1": {"L": [92, 92, 125, 125, 130, 164, 168, 168, 196, 201, 201, 237, 237, 237, 273, 301, 301, 338, 338, 366, 369, 386, 386, 395, 411, 411, 445, 445, 500, 500, 500, 516, 516, 556, 567, 567, 585, 585, 631, 654, 692, 699], "X": [121, 121, 125, 125, 172, 172, 173, 173, 183, 183, 223, 223, 244, 244, 266, 266, 325, 325, 342, 342, 383, 383, 399, 399, 408, 408, 478, 478, 501, 501, 537, 537, 549, 549, 555, 555, 570, 570, 637, 637, 689, 689]}, "dispersion_cm-1": {"(ζ, 0, 0)": {"ζ = 0": [0, 0, 0, 133, 133, 133, 174, 174, 176, 183, 183, 183, 218, 218, 329, 329, 329, 330, 330, 340, 366, 366, 394, 394, 404, 420, 420, 420, 463, 463, 463, 522, 551, 551, 558, 558, 605, 605, 605, 669, 695, 709], "ζ = 1/2*": [80, 80, 129, 133, 133, 150, 161, 179, 179, 185, 195, 195, 209, 240, 311, 311, 322, 333, 353, 353, 353, 376, 400, 400, 411, 415, 415, 450, 488, 488, 490, 536, 539, 547, 554, 554, 596, 596, 616, 656, 690, 704], "ζ = 1": [121, 121, 125, 125, 172, 172, 173, 173, 183, 183, 223, 223, 244, 244, 266, 266, 325, 325, 342, 342, 383, 383, 399, 399, 408, 408, 478, 478, 501, 501, 537, 537, 549, 549, 555, 555, 570, 570, 637, 637, 689, 689]}, "(ζ, ζ, 0)": {"ζ = 0": [0, 0, 0, 133, 133, 133, 174, 174, 176, 183, 183, 183, 218, 218, 329, 329, 329, 330, 330, 340, 366, 366, 394, 394, 404, 420, 420, 420, 463, 463, 463, 522, 551, 551, 558, 558, 605, 605, 605, 669, 695, 709], "ζ = 1/2*": [82, 114, 132, 139, 141, 159, 166, 169, 180, 190, 202, 213, 226, 251, 291, 296, 308, 342, 352, 360, 364, 375, 389, 400, 406, 410, 451, 459, 482, 486, 512, 523, 543, 551, 553, 564, 588, 589, 623, 658, 686, 699], "ζ = 1": [121, 121, 125, 125, 172, 172, 173, 173, 183, 183, 223, 223, 244, 244, 266, 266, 325, 325, 342, 342, 383, 383, 399, 399, 408, 408, 478, 478, 501, 501, 537, 537, 549, 549, 555, 555, 570, 570, 637, 637, 689, 689]}, "(ζ, ζ, ζ)": {"ζ = 0": [0, 0, 0, 133, 133, 133, 174, 174, 176, 183, 183, 183, 218, 218, 329, 329, 329, 330, 330, 340, 366, 366, 394, 394, 404, 420, 420, 420, 463, 463, 463, 522, 551, 551, 558, 558, 605, 605, 605, 669, 695, 709], "ζ = 1/4*": [57, 57, 126, 132, 137, 137, 172, 172, 179, 182, 182, 194, 230, 230, 318, 318, 321, 337, 337, 344, 380, 380, 386, 396, 396, 411, 433, 433, 475, 475, 482, 538, 541, 541, 558, 558, 598, 598, 615, 666, 692, 706], "ζ = 1/2": [92, 92, 125, 125, 130, 164, 168, 168, 196, 201, 201, 237, 237, 237, 273, 301, 301, 338, 338, 366, 369, 386, 386, 395, 411, 411, 445, 445, 500, 500, 500, 516, 516, 556, 567, 567, 585, 585, 631, 654, 692, 699]}}, "density_of_states": {"bin_width_cm-1": 40, "percent_of_modes": [0, 1, 3, 9, 12, 6, 4, 5, 7, 9, 6, 4, 7, 9, 7, 3, 2, 5]}, "mean_frequency_cm-1": 372, "mean_frequency_by_element_cm-1": {"Zn": 193, "Ga": 241, "O": 482}, "debye_temperature_of_the_mean_frequency_K": 714, "widest_gap_cm-1": 16, "branch_groups": [{"branches": 40, "range_cm-1": [0, 669], "kinetic_energy_percent": {"O": 55, "Ga": 30, "Zn": 15}}, {"branches": 2, "range_cm-1": [685, 709], "kinetic_energy_percent": {"O": 98}}], "zero_point_energy_meV_per_atom": 69.2, "vibrational_free_energy_meV_per_atom": {"50 K": 69, "100 K": 68, "200 K": 61, "298 K": 46, "600 K": -33, "1000 K": -194}, "vibrational_entropy_J_per_K_mol_atoms": {"50 K": 0.7, "100 K": 3.5, "200 K": 10.7, "298 K": 17.3, "600 K": 32.2, "1000 K": 44.3}, "isochoric_heat_capacity_J_per_K_mol_atoms": {"50 K": 1.9, "100 K": 6.6, "200 K": 14.5, "298 K": 18.8, "600 K": 23.1, "1000 K": 24.2}, "isochoric_specific_heat_at_298_K_J_per_g_K": 0.489, "mean_on_site_force_constant_N_per_m": {"Zn": 174, "Ga": 292, "O": 235}, "rms_displacement_along_one_axis_at_298_K_Å": {"Zn": 0.069, "Ga": 0.062, "O": 0.067}, "rms_displacement_along_one_axis_at_0_K_Å": {"Zn": 0.039, "Ga": 0.035, "O": 0.05}}, "measured": ["The measured highest Raman-active phonon that isn't an LO mode is 714 cm⁻¹, by Raman scattering (quoted by Stokey et al., Applied Physics Letters, 2020).", "A measured frequency includes anharmonicity, which a harmonic one leaves out, and a mode that the measurement doesn't see can lie higher.", "Measured: highest zone-centre phonon 706 cm⁻¹ (powder, Raman)."], "ground_state": {"method": "r²SCAN", "program": "dft", "energy_above_hull_meV_per_atom": 0, "magnetic_order": "none"}, "notes_on_the_results": {"notes": ["The optical frequencies at Γ are without the shift of the longitudinal modes, which takes none above the highest.", "The zone's boundary is listed only where a wave doubles the cell. The softest mode there has 61% of its kinetic energy on Ga, 20% on Zn and 19% on O, and moves the atoms mostly across the wavevector. Ga moves furthest.", "The remaining notes are on the crystal's structure and ground state.", "Learned potentials relaxed some other structures of this formula and put them higher, and DFT didn't calculate them, so one may still be lower."]}, "run_times": {"this_property": ["r²SCAN single point, 5 runs (14 atoms, 128 k-points): 5 to 31 s each on 4 vCPUs (Intel Xeon), summing to 1.8 min.", "r²SCAN single point, 10 runs (28 atoms, 64 k-points): 13 to 51 s each on 16 vCPUs, summing to 5.1 min.", "r²SCAN DFPT permittivity and Born charges with their ground state (14 atoms, 4×4×4 k-mesh, 6×6×6 k-mesh for the field's response in a reduced basis): 2.1 min on 4 vCPUs (Intel Xeon).", "phonopy, phonon spectrum and thermal properties from given force constants (14 atoms): 3 s on 4 vCPUs (AMD EPYC).", "phonopy, phonon density of states from given force constants (14 atoms): 2 s on 4 vCPUs (AMD EPYC).", "phonopy, phonon dispersion from given force constants (14 atoms): 1 s on 4 vCPUs (AMD EPYC).", "Together these used 97 vCPU-minutes."]}}